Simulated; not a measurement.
{"formula": "ScTi2", "space_group": "Cmcm", "property": "surface energy and work function", "of": {"face": "(0 0 1)", "termination": "ScTi2, with ScTi2 at 2.39 Å beneath it as cut"}, "method": {"name": "r²SCAN on a slab", "program": "dft", "known_error": "In our r²SCAN tests on four faces of Fe and Ni, work functions were 0.25 to 1.0 eV too low, and Fe's mean surface energy matched measurement; other magnets' are untested."}, "notes": ["The slab was started in the crystal's magnetic order, and no other was tried at the face.", "The surface stress is rough: in our test on one face of a metal, it went from 0.8 to 1.9 N/m with the mesh and the thickness.", "The moments are sizes, for each element's outermost atoms, however deep those lie. Each is within a sphere whose radius is about 0.4 of its atom's shortest bond, so a change in that bond at the face changes the value by that alone.", "The slab is bare and stoichiometric. A learned potential (PET-OMat) chose its cut and starting positions, from which r²SCAN relaxed it. A reconstruction may have been missed, and no other thickness was tried."], "caution": "The crystal's structure or ground state is in some doubt; see the notes after the results.", "structure": {"cell": {"a": 9.68, "b": 5.122, "c": 4.778}, "sites": [["Sc", "4c", 0, 0.1948, 0.25], ["Ti", "8g", 0.1823, 0.6677, 0.25]], "relaxed_in": "r²SCAN", "starting_structure": "a calculated one from the Open Quantum Materials Database", "slab": {"atoms": 18, "thickness_A": 14.3, "surface_cell": {"a": 5.12, "b": 5.48, "gamma": 62.1}}}, "values": {"surface_energy_J_per_m2": 1.69, "work_function_eV": 3.99, "tensile_surface_stress_averaged_over_directions_N_per_m": 0.8, "outer_atoms_move_out_from_slab_middle_A": {"Sc": 0.13, "Ti": -0.18}, "moment_within_spheres_of_topmost_atoms_μB": {"Ti": 0.98}, "their_moment_within_spheres_in_the_crystal_μB": {"Ti": 0.66}}, "ground_state": {"method": "r²SCAN", "program": "dft", "energy_above_hull_meV_per_atom": 58, "magnetic_order": "antiferromagnetic"}, "notes_on_the_results": {"notes": ["The cut breaks 16.1 Sc–Ti (3.05 Å), 16.1 Ti–Ti (2.85 to 2.94 Å) and 4.0 Sc–Sc (3.11 Å) bonds per nm², for the two new faces together.", "The remaining notes are on the crystal's structure and ground state.", "Only some starts reach its moments, and DFT often gives such a metal moments that the real one lacks, so this one's may not be real."]}, "run_times": {"this_property": ["The learned potential PET-OMat, first guess at the structure, which DFT may not use (6 atoms): 6 s on 4 vCPUs (Intel Xeon).", "The learned potential PET-OMat, screening and relaxations of candidate slabs, 3 runs (at most 96 atoms): from 26 s (1 face) to 79 s (12 faces) on 16 vCPUs, summing to 2.4 min.", "r²SCAN relaxation in a fixed cell, 3 runs (18 atoms, spin-polarised, cell with vacuum): from 1.8 min (64 k-points, 5 steps) to 2.9 min (64 k-points, 6 steps) on 16 vCPUs (Intel Xeon), summing to 7.3 min.", "r²SCAN single point, 6 runs (spin-polarised): from 31 s (6 atoms, 1,694 k-points) to 7.1 min (18 atoms, 120 k-points, cell with vacuum) on 16 vCPUs (Intel Xeon), summing to 14 min.", "Together these used 6.4 vCPU-hours.", "These runs were for 3 cuts of its faces together."]}}